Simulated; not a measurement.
{"formula": "CaCo5Si3", "space_group": "Cmcm", "property": "electric field gradients and quadrupole couplings", "method": {"name": "r²SCAN", "program": "dft", "known_error": "In our tests on 74 crystals, none a known magnet or with a U, 83 quadrupole couplings lay typically 10% from the measured ones, but small ones can be far off, and in four salts with nearly degenerate d orbitals Fe's Mössbauer splittings were mostly 1.6 to 3 times too large."}, "notes": ["The gradients are for atoms at rest. Vzz is the tensor's principal value of largest size. A coupling is the size of eQVzz/h, for the isotope's tabulated quadrupole moment Q (Stone, IAEA, INDC(NDS)-0833, 2021). A site's number counts its element's sites in the structure's order.", "The gradients are those of the magnetic state, whose order, uneven filling of the orbitals or slight distortion can give a site a gradient or an asymmetry that the structure's symmetry forbids. Where it makes a site's atoms differ, the largest is given. An NQR line leaves out the hyperfine field of that order, which would split it.", "The remaining notes are on the crystal's structure and ground state.", "r²SCAN puts the magnetic metals Cr, Fe and Co too low in energy beside many of their compounds, so one that has been made can seem unstable, most of all where that element is among its competing phases.", "r²SCAN can give a metal moments that are too large, or that the real one lacks, and can choose the wrong order."], "caution": "Some of these results are doubtful; see the notes after them.", "structure": {"cell": {"a": 3.826, "b": 12.139, "c": 10.616}, "sites": [["Ca", "4c", 0, 0.1908, 0.25], ["Co", "4a", 0, 0, 0], ["Co", "8f", 0, 0.1867, 0.5581], ["Co", "8f", 0, 0.4627, 0.1398], ["Si", "4c", 0, 0.9026, 0.25], ["Si", "8f", 0, 0.3667, 0.5426]], "relaxed_in": "r²SCAN", "starting_structure": "a calculated one from the Alexandria database"}, "values": {"sites": {"Ca": {"Vzz_1e21_V_per_m2": 1.94, "asymmetry": 0.46, "isotope": "43Ca", "quadrupole_coupling_size_MHz": 1.91, "highest_NQR_line_MHz": 0.4}, "Co1": {"Vzz_1e21_V_per_m2": 3.04, "asymmetry": 0.16, "Vzz_axis": "at 31° to its shortest bond (to Co)", "isotope": "59Co", "quadrupole_coupling_size_MHz": 30.9, "highest_NQR_line_MHz": 6.6}, "Co2": {"Vzz_1e21_V_per_m2": -3.01, "asymmetry": 0.09, "Vzz_axis": "at 44° to its shortest bond (to Si)", "isotope": "59Co", "quadrupole_coupling_size_MHz": 30.6, "highest_NQR_line_MHz": 6.55}, "Co3": {"Vzz_1e21_V_per_m2": 1.8, "asymmetry": 0.36, "Vzz_axis": "at 67° to its shortest bond (to Si)", "isotope": "59Co", "quadrupole_coupling_size_MHz": 18.3, "highest_NQR_line_MHz": 3.87}, "Si1": {"Vzz_1e21_V_per_m2": 3.08, "asymmetry": 0.12}, "Si2": {"Vzz_1e21_V_per_m2": -2.35, "asymmetry": 0.56}}}, "ground_state": {"method": "r²SCAN", "program": "dft", "energy_above_hull_meV_per_atom": 56, "magnetic_order": "ferromagnetic"}, "notes_on_the_results": {"notes": ["By Löwdin's projections, Co1's d orbitals hold 7.67 electrons, and dxy + dx²−y² − (dxz + dyz)/2 − dz² is +0.17, with z along the axis of Vzz; Co2's d orbitals hold 8.03 electrons, and dxy + dx²−y² − (dxz + dyz)/2 − dz² is −0.08, with z along the axis of Vzz; Co3's d orbitals hold 7.90 electrons, and dxy + dx²−y² − (dxz + dyz)/2 − dz² is −0.04, with z along the axis of Vzz. These counts move charge from anions to cations, so they compare only between sites with like neighbours, and to about 0.03 electron. A positive imbalance makes Vzz more positive, but uneven p orbitals, which aren't counted, often outweigh it.", "At Ca, Si1 and Si2, a coarser mesh of k-points may change the gradient by up to a quarter, or by 0.04 × 10²¹ V/m² where it is small."]}, "run_times": {"this_property": ["r²SCAN single point with electric field gradients, 2 runs (18 atoms, spin-polarised): 90 s (432 k-points) and 3.6 min (768 k-points) on 16 vCPUs (Intel Xeon).", "r²SCAN single point (18 atoms, 432 k-points, spin-polarised): 2.6 min on 16 vCPUs (Intel Xeon).", "Together these used 2.1 vCPU-hours."]}}